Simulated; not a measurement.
{"formula": "Pd6CuIn5", "space_group": "Immm", "property": "optical response and colour of a metal", "method": {"name": "r²SCAN", "program": "dft", "known_error": "In our tests on 21 metals, its reflectance near 633 nm missed the measured one by 4 percentage points in the median, but by 19 to 28 in copper, TiN and AuAl₂, and in an earlier test by 38 in VN."}, "notes": ["The spectrum is that of independent particles, without local fields or spin–orbit coupling. The free electrons' damping isn't calculated, but taken as 0.1 eV. The transitions between bands are smeared by 0.1 eV, and their lifetimes, which would smooth peaks and dips, are left out.", "A reflectance is a flat surface's at normal incidence, and the colour is that of its mirror reflection in daylight. They and ε are means over polarisations. The film is free-standing and has that mean ε, and the sunlight is AM1.5G. The sphere is far smaller than the wavelength, and a value for a range is a mean over photon energy. The dip is the lowest clear local minimum from 390 to 750 nm, and its place is only rough.", "The lowest plasmon is taken as the first energy at which ε₁ rises through zero with an ε₂ under 2, or under 5 if that zero is sharp. The strongest peak of energy loss can lie far higher. Over 8 eV ε₁ often grazes zero, so the plasmon can be many eV wide, and another zero could have counted. Its energy hasn't been tested against measurement."], "values": {"unscreened_plasma_energy_of_free_electrons_eV": 6.99, "least_unscreened_plasma_energy_over_polarisations_eV": 6.63, "polarisation_of_plasmon_and_onset": "none, as they are those of the mean ε", "lowest_plasmon_eV": 11.8, "interband_onset_eV": null, "reflectance_percent": {"450 nm": 38, "550 nm": 44, "633 nm": 65, "650 nm": 69}, "permittivity_at_633_nm": {"ε1": -6.2, "ε2": 5.1}, "dip_in_reflectance": {"wavelength_nm": 500, "reflectance_percent": 36}, "interband_ε2": {"0.5 eV": 50, "0.75 eV": 18, "1 eV": 7.5, "1.25 eV": 4.0, "1.5 eV": 2.7, "2 eV": 4.6, "3 eV": 8.6, "5 eV": 6.9}, "plasmonic_quality_−ε1/ε2_at_633_nm": 1.2, "colour_CIELAB": {"L*": 74, "a*": 14, "b*": 12, "C*": 18}, "sunlight_absorbed_by_an_opaque_piece_percent": 28, "daylight_through_a_10_nm_film_percent": 55, "width_of_hyperbolic_range_eV": 0.0, "absorption_of_a_small_sphere_in_water_um2_per_um3": {"400 to 700 nm": 32, "700 to 1350 nm": 2.6}, "mean_interband_ε2_from_800_to_2500_nm": 12}, "structure": {"cell": {"a": 4.551, "b": 6.454, "c": 13.678}, "sites": [["Pd", "4g", 0, 0.2479, 0], ["Pd", "8l", 0, 0.2533, 0.3367], ["Cu", "2b", 0, 0.5, 0.5], ["In", "2c", 0.5, 0.5, 0], ["In", "4i", 0, 0, 0.162], ["In", "4j", 0.5, 0, 0.3321]], "relaxed_in": "r²SCAN", "starting_structure": "a calculated one from the Alexandria database"}, "ground_state": {"method": "r²SCAN", "program": "dft", "energy_above_hull_meV_per_atom": 24, "magnetic_order": "none"}, "notes_on_the_results": {"notes": ["The free electrons' plasma energy is 6.99 eV (7.0 along a, 7.3 along b and 6.6 along c). The mean ε₁ first rises through zero at 2.48 eV, but with an ε₂ of 6.8 that is too damped to count as a plasmon. The lowest zero that is sharp, or has little loss, is the plasmon at 11.80 eV.", "Up to 8 eV, the mean ε₂ of the transitions between bands has local peaks of 8.6 at 3.0 eV, 7.7 at 4.7 eV and 7.2 at 6.4 eV. It is already over 1 at 0.3 eV, the lowest energy that is looked at, so no onset is given. A clear window, in which it stays under 1 just above the plasmon, is looked for only where the plasmon lies under 5 eV.", "At 633 nm, depending on the polarisation, it reflects 63% along a, 67% along b and 66% along c, a contrast of 4 points.", "Between 0.5 and 5 eV, a small sphere of it in water absorbs with its most prominent peak at 2.19 eV, where its cross-section for each volume is 43 μm² per μm³ and ε is −3.2 + 5.2i. By 5 eV that cross-section has risen further, to 61. The sphere's plasmon needs ε₁ near −3.5 and a small ε₂.", "From 4.92 eV to 5.18 eV, ε₁ is negative for one polarisation and positive for another, and that is the widest of several such stretches. But to count as hyperbolic it has to be larger in size than ε₂ in both, and no such range is 0.05 eV wide. Within that stretch it comes nearest at 5.00 eV, where ε is 0.37 + 7.0i along a, −0.10 + 7.1i along b and −0.03 + 6.9i along c."]}, "run_times": {"this_property": ["r²SCAN single point with independent-particle optics (12 atoms, 320 k-points, 160-point k-mesh for the optics, 189 bands, k·p interpolation between the k-points): 3.5 min on 4 vCPUs (AMD EPYC)."]}}